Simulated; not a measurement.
{"formula": "Cs2NaYBr6", "space_group": "Fm-3m", "property": "Seebeck coefficient against doping and temperature", "of": {"carriers": "holes"}, "method": {"name": "Boltzmann equation at a constant relaxation time, on r²SCAN's bands with spin–orbit coupling and without rVV10", "program": "The DFT code and BoltzTraP2 26.3.1", "known_error": "In our only tests with gaps over 1 eV in r²SCAN, on three oxides and TiCoSb, whose gaps reach 2.2 eV, it fell short of all 14 measured coefficients, typically by a third."}, "notes": ["BoltzTraP2 interpolated the bands from 24 k-points that symmetry leaves distinct, and misses further points near the edges by about 1 meV.", "Each mass is that of one parabolic band with as many holes and the same conductivity or Seebeck coefficient.", "While one sign of carrier conducts, the coefficient depends on how the relaxation time changes with energy, and not on its length. The second set of values has scattering in proportion to the density of states, which in doped crystals missed measurements by more, nearly always falling short, and sometimes had the wrong sign.", "Doping only moves the Fermi level in the static crystal's bands, which is crude at 10²¹ per cm³. Phonon drag and polarons are left out, and whether the crystal can be so doped or so heated isn't calculated.", "The remaining notes are on the crystal's structure and ground state.", "The gap of a halide in r²SCAN+rVV10 is typically 25 to 35% too narrow, by our tests."], "caution": "Some of these results are doubtful; see the notes after them.", "structure": {"cell": {"a": 11.211}, "sites": [["Cs", "8c", 0.25, 0.25, 0.25], ["Na", "4a", 0, 0, 0], ["Y", "4b", 0.5, 0.5, 0.5], ["Br", "24e", 0.2532, 0, 0]], "relaxed_in": "r²SCAN+rVV10", "starting_structure": "a measured one from the Crystallography Open Database"}, "values": {"net_doping_per_cm3": [1e+18, 1e+19, 1e+20, 1e+21], "seebeck_coefficient_microvolt_per_K": {"300 K": [655, 457, 268, 112], "600 K": [748, 550, 352, 162], "900 K": [789, 590, 392, 197]}, "seebeck_coefficient_with_scattering_by_density_of_states_microvolt_per_K": {"300 K": [567, 370, 185, 73], "600 K": [681, 483, 288, 114], "900 K": [735, 537, 340, 150]}, "conductivity_over_relaxation_time_1e18_per_ohm_m_s": {"300 K": [0.016, 0.16, 1.6, 14], "600 K": [0.013, 0.13, 1.3, 12], "900 K": [0.011, 0.11, 1.0, 9.6]}, "fermi_level_below_the_valence_band_top_eV": {"300 K": [-0.13, -0.07, 0.0, 0.09], "600 K": [-0.32, -0.2, -0.08, 0.06], "900 K": [-0.54, -0.36, -0.18, 0.01]}, "conductivity_mass_in_electron_masses": {"300 K": [1.8, 1.8, 1.8, 2.0], "600 K": [2.1, 2.1, 2.2, 2.4], "900 K": [2.7, 2.7, 2.7, 2.9]}, "seebeck_mass_in_electron_masses": {"300 K": [3.5, 3.5, 3.6, 4.1], "600 K": [3.6, 3.6, 3.6, 3.4], "900 K": [3.3, 3.3, 3.3, 3.1]}, "highest_power_factor_over_relaxation_time_1e10_W_per_m_K2_s": {"300 K": 18, "600 K": 32, "900 K": 37}, "doping_at_that_power_factor_per_cm3": {"300 K": 7e+20, "600 K": 9e+20, "900 K": 1e+21}, "seebeck_coefficient_at_that_power_factor_microvolt_per_K": {"300 K": 131, "600 K": 175, "900 K": 197}, "gap_of_these_bands_eV": 4.6}, "ground_state": {"method": "r²SCAN+rVV10", "program": "dft", "energy_above_hull_meV_per_atom": 0, "magnetic_order": "none"}, "notes_on_the_results": {"notes": ["The bands have a gap of 4.60 eV, against a gap of 4.71 eV without spin–orbit coupling.", "Within 0.3 eV of their top, the valence bands have maxima at Γ (one valley, shared by 2 bands), at Γ (one valley, shared by 2 bands, 0.17 eV lower) and at Γ (one valley, 0.27 eV lower).", "The highest power factor is sought among the dopings of 10¹⁷ to 10²¹ per cm³ that give the coefficient the carriers' own sign, and leave the Fermi level within 0.5 eV of the gap. At 900 K it is still rising at one of those limits."]}, "run_times": {"this_property": ["r²SCAN single point, 2 runs (10 atoms): 7 s (3×3×3 k-mesh) and 9 s (5×5×5 k-mesh) on 4 vCPUs (AMD EPYC).", "r²SCAN single point with band energies, 2 runs (10 atoms, 3×3×3 k-mesh): 7 s (bands at 2 k-points) and 9 s (bands at 20 k-points) on 4 vCPUs (AMD EPYC).", "r²SCAN+SOC single point with band energies, 2 runs (10 atoms, 3×3×3 k-mesh): 8 s (bands at 10 k-points) and 14 s (bands at 34 k-points) on 16 vCPUs (AMD EPYC).", "BoltzTraP2, band interpolation and Boltzmann transport (10 atoms, 13 bands, 24 irreducible k-points): 5 s on 4 vCPUs (AMD EPYC).", "BoltzTraP2, band interpolation and search for valleys (10 atoms, 13 bands, 24 irreducible k-points): 2 s on 4 vCPUs (AMD EPYC).", "Together these used 8.5 vCPU-minutes."]}}